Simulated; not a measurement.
{"formula": "AuBS2", "space_group": "C2/c", "property": "relaxed structure and formation energy", "method": {"name": "r²SCAN+rVV10", "program": "dft", "known_error": "On layered crystals in our tests, it missed measured formation enthalpies by 0.08 eV per atom and volumes by 1.9% on average. Its competing phases and elements may have used any of our builds. Put on one zero, their energies agreed within 0.13 meV per atom in nine of ten, but about one magnetic run in fifty ended in another state."}, "notes": ["A learned potential took the relaxation's first steps, and DFT finished it. No distortion of lower symmetry was looked for, except any that an order of spins or orbitals brings, so the crystal may be unstable against one.", "The values with spin–orbit coupling rest on a further run, with no atom moved. All the others leave it out.", "The hull is built from a list of measured and predicted phases of these elements, in the same method. Most of those were relaxed by a learned potential and then loosely by DFT, which in a few left the potential's cell as it was.", "In our tests the cohesive energies of 22 transition metals missed by 0.4 eV per atom on average, and a compound carries its elements' errors in proportion.", "The formation energy is relative to fcc Au, α-rhombohedral B and orthorhombic S₈.", "Our list of phases has no other structure of this formula, so none was compared.", "The gap in r²SCAN+rVV10 is typically 20 to 30% too narrow, by our tests."], "values": {"formation_energy_eV_per_atom": -0.263, "energy_above_hull_meV_per_atom": 74, "cohesive_energy_eV_per_atom": 4.33, "band_gap_eV": 1.58, "gap_is_direct": false, "least_direct_gap_eV": 1.96, "density_g_per_cm3": 5.45, "volume_Å3_per_atom": 20.71, "magnetic_order": "none", "formation_energy_with_spin_orbit_eV_per_atom": -0.253, "band_gap_with_spin_orbit_eV": 1.51, "least_direct_gap_with_spin_orbit_eV": 1.86, "dimensions_of_bonding": 2, "is_polar": false, "nearest_neighbours_Å": {"B–S": 1.92, "Au–S": 2.32}, "neighbours": {"Au": "2 S at 2.32 Å (165° apart) and 2 Au at 2.98 Å", "B": "4 S (2 at 1.92 and 2 at 1.93 Å)", "S": "2 B at 1.92 and 1.93 Å (85° apart) and 1 Au at 2.32 Å"}, "lowest_mixture_of_other_formulas": [{"formula": "BS2", "space_group": "P2_1/c", "share_of_atoms": 0.75, "formation_energy_eV_per_atom": -0.449}, {"formula": "Au", "share_of_atoms": 0.25}], "energy_above_that_mixture_meV_per_atom": 74}, "structure": {"cell": {"a": 7.129, "b": 9.767, "c": 5.203, "beta": 113.86}, "sites": [["Au", "4e", 0, 0.0742, 0.25], ["B", "4e", 0, 0.4957, 0.25], ["S", "8f", 0.1489, 0.3944, 0.5882]], "relaxed_in": "r²SCAN+rVV10", "before_relaxation": {"source": "a calculated one from the Alexandria database", "space_group": "C2/c", "cell": {"a": 7.065, "b": 11.598, "c": 5.252, "beta": 112.03}, "sites": [["Au", "4e", 0, 0.0662, 0.25], ["B", "4e", 0, 0.4997, 0.25], ["S", "8f", 0.1458, 0.4096, 0.5741]]}}, "notes_on_the_results": {"notes": ["Through its 4 S, B shares edges with 2 B. That count leaves out Au.", "The strongest bonds, judged by their lengths, form layers, and the shortest contact between those is S–S at 3.46 Å.", "No moments survive from a start with parallel spins.", "The band gap is indirect, from a point near k = (0.51, 0, 0.07) to the zone-boundary point k = (0.5, 0.5, −0.5). The least direct gap lies at a point near k = (0.47, 0.02, 0.18). Here k is in the reciprocal axes of the conventional cell."]}, "run_times": {"relaxation_and_ground_state": ["The learned potential PET-MAD, first guess at the structure, which DFT may not use (8 atoms): 21 s on 4 vCPUs (AMD EPYC).", "r²SCAN+rVV10 single point, 2 runs (8 atoms): 8 s (36 k-points) and 13 s (63 k-points, spin-polarised) on 4 vCPUs (AMD EPYC).", "r²SCAN+rVV10 relaxation, 2 runs (8 atoms): 7 s (63 k-points, 8 steps) and 9 s (252 k-points, 3 steps) on 16 vCPUs (AMD EPYC).", "r²SCAN+rVV10 relaxation (8 atoms, 60 k-points, 3 steps): 8 s on 4 vCPUs (AMD EPYC).", "r²SCAN+rVV10 single point with band energies (8 atoms, 60 k-points, bands at 131 k-points): 9 s on 16 vCPUs (AMD EPYC).", "r²SCAN+rVV10 single point with band energies, 2 runs (8 atoms, 60 k-points): 9 s (bands at 47 k-points) and 9 s (bands at 15 k-points) on 4 vCPUs (AMD EPYC).", "r²SCAN+rVV10+SOC single point with band energies (8 atoms, 36 k-points, bands at 14 k-points): 7 s on 16 vCPUs (AMD EPYC).", "Together these used 13 vCPU-minutes."]}}